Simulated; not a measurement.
{"formula": "Ca2Ni4Ge3", "space_group": "Cmce", "property": "optical response and colour of a metal", "method": {"name": "r²SCAN", "program": "dft", "known_error": "In our tests on 21 metals, its reflectance near 633 nm missed the measured one by 4 percentage points in the median, but by 19 to 28 in copper, TiN and AuAl₂, and in an earlier test by 38 in VN."}, "notes": ["The spectrum is that of independent particles, without local fields or spin–orbit coupling. The free electrons' damping isn't calculated, but taken as 0.1 eV. The transitions between bands are smeared by 0.1 eV, and their lifetimes, which would smooth peaks and dips, are left out.", "A reflectance is a flat surface's at normal incidence, and the colour is that of its mirror reflection in daylight. They and ε are means over polarisations. The film is free-standing and has that mean ε, and the sunlight is AM1.5G. The sphere is far smaller than the wavelength, and a value for a range is a mean over photon energy.", "The lowest plasmon is taken as the first energy at which ε₁ rises through zero with an ε₂ under 2, or under 5 if that zero is sharp. The strongest peak of energy loss can lie far higher. Over 8 eV ε₁ often grazes zero, so the plasmon can be many eV wide, and another zero could have counted. Its energy hasn't been tested against measurement."], "values": {"unscreened_plasma_energy_of_free_electrons_eV": 3.58, "least_unscreened_plasma_energy_over_polarisations_eV": 3.33, "polarisation_of_plasmon_and_onset": "along b", "lowest_plasmon_eV": 15.64, "interband_onset_eV": null, "reflectance_percent": {"450 nm": 44, "550 nm": 53, "633 nm": 58, "650 nm": 59}, "permittivity_at_633_nm": {"ε1": -6.0, "ε2": 14}, "interband_ε2": {"0.5 eV": 76, "0.75 eV": 56, "1 eV": 36, "1.25 eV": 24, "1.5 eV": 18, "2 eV": 14, "3 eV": 7.7, "5 eV": 7.8}, "plasmonic_quality_−ε1/ε2_at_633_nm": 0.43, "colour_CIELAB": {"L*": 78, "a*": 2, "b*": 10, "C*": 10}, "sunlight_absorbed_by_an_opaque_piece_percent": 39, "daylight_through_a_10_nm_film_percent": 36, "width_of_hyperbolic_range_eV": 0.0, "absorption_of_a_small_sphere_in_water_um2_per_um3": {"400 to 700 nm": 25, "700 to 1350 nm": 5.9}, "mean_interband_ε2_from_800_to_2500_nm": 39}, "structure": {"cell": {"a": 5.453, "b": 14.658, "c": 6.949}, "sites": [["Ca", "8f", 0, 0.1018, 0.4079], ["Ni", "8e", 0.25, 0.4254, 0.25], ["Ni", "8f", 0, 0.1752, 0.0039], ["Ge", "4a", 0, 0, 0], ["Ge", "8e", 0.25, 0.2627, 0.25]], "relaxed_in": "r²SCAN", "starting_structure": "a guess, made by putting other elements into a known structure and scaling its cell"}, "ground_state": {"method": "r²SCAN", "program": "dft", "energy_above_hull_meV_per_atom": 108, "magnetic_order": "none"}, "notes_on_the_results": {"notes": ["The free electrons' plasma energy is 3.58 eV (3.4 along a, 4.0 along b and 3.3 along c). The plasmon is given for light polarised along b, where the crystal conducts best. That polarisation's ε₁ first rises through zero at 3.06 eV, but with an ε₂ of 7.7 that is too damped to count as a plasmon. The lowest zero that is sharp, or has little loss, is the plasmon at 15.64 eV.", "Up to 8 eV, the mean ε₂ of the transitions between bands has a local peak of 9.8 at 4.2 eV. For light polarised along b, the ε₂ of the transitions between bands is already over 1 at 0.3 eV, the lowest energy that is looked at, so no onset is given. A clear window, in which it stays under 1 just above the plasmon, is looked for only where the plasmon lies under 5 eV.", "At 633 nm, depending on the polarisation, it reflects 56% along a, 58% along b and 61% along c, a contrast of 4 points by the unrounded values.", "The absorption of a small sphere of it in water has no strong, clear peak between 0.5 and 5 eV, but rises to 62 μm² per μm³ by 5 eV. The sphere's plasmon needs ε₁ near −3.5 and a small ε₂.", "From 5.42 eV to 6.16 eV, ε₁ is negative for one polarisation and positive for another, and that is the widest of several such stretches. But to count as hyperbolic it has to be larger in size than ε₂ in both, and no such range is 0.05 eV wide. Within that stretch it comes nearest at 5.56 eV, where ε is −1.1 + 6.2i along a, 0.39 + 6.2i along b and −0.60 + 7.1i along c."]}, "run_times": {"this_property": ["r²SCAN single point with independent-particle optics (18 atoms, 216 k-points, 108-point k-mesh for the optics, 279 bands, k·p interpolation between the k-points): 1.8 min on 16 vCPUs (Intel Xeon)."]}}